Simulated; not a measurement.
{"formula": "Fe7Al4Ge6", "space_group": "Im-3m", "property": "electric field gradients and quadrupole couplings", "method": {"name": "r²SCAN", "program": "dft", "known_error": "In our tests on 74 crystals, none a known magnet or with a U, 83 quadrupole couplings lay typically 10% from the measured ones, but small ones can be far off, and in four salts with nearly degenerate d orbitals Fe's Mössbauer splittings were mostly 1.6 to 3 times too large."}, "notes": ["The gradients are for atoms at rest. Vzz is the tensor's principal value of largest size. A coupling is the size of eQVzz/h, for the isotope's tabulated quadrupole moment Q (Stone, IAEA, INDC(NDS)-0833, 2021). A site's number counts its element's sites in the structure's order.", "The gradients are those of the magnetic state, whose order, uneven filling of the orbitals or slight distortion can give a site a gradient or an asymmetry that the structure's symmetry forbids. Where it makes a site's atoms differ, the largest is given. An NQR line leaves out the hyperfine field of that order, which would split it.", "The remaining notes are on the crystal's structure and ground state.", "r²SCAN puts the magnetic metals Cr, Fe and Co too low in energy beside many of their compounds, so one that has been made can seem unstable, most of all where that element is among its competing phases.", "r²SCAN can give a metal moments that are too large, or that the real one lacks, and can choose the wrong order."], "caution": "Some of these results are doubtful; see the notes after them.", "structure": {"cell": {"a": 7.698}, "sites": [["Fe", "2a", 0, 0, 0], ["Fe", "12d", 0.25, 0, 0.5], ["Al", "8c", 0.25, 0.25, 0.25], ["Ge", "12e", 0.3031, 0, 0]], "relaxed_in": "r²SCAN", "starting_structure": "a calculated one from the Alexandria database"}, "values": {"sites": {"Fe1": {"Vzz_1e21_V_per_m2": 0.0}, "Fe2": {"Vzz_1e21_V_per_m2": 0.0}, "Al": {"Vzz_1e21_V_per_m2": 4.13, "asymmetry": 0.0, "Vzz_axis": "along ⟨111⟩", "isotope": "27Al", "quadrupole_coupling_size_MHz": 14.6, "highest_NQR_line_MHz": 4.39}, "Ge": {"Vzz_1e21_V_per_m2": -8.08, "asymmetry": 0.0, "isotope": "73Ge", "quadrupole_coupling_size_MHz": 38.3, "highest_NQR_line_MHz": 6.38}}}, "ground_state": {"method": "r²SCAN", "program": "dft", "energy_above_hull_meV_per_atom": 149, "magnetic_order": "ferrimagnetic"}, "notes_on_the_results": {"notes": ["Among the atoms of Al, Vzz lies along 4 different directions.", "By Löwdin's projections, Al's p orbital along the axis of Vzz holds 0.52 electrons, and the two across it 0.82 each on average. These counts move charge from anions to cations, so they compare only between sites with like neighbours, and to about 0.03 electron. In our tests such counts followed large changes of a gradient, but not always those of about 10%.", "At Fe2, Vzz is under 0.005 in size, and is counted as zero.", "At Ge, a coarser mesh of k-points may change the gradient by up to a quarter, or by 0.04 × 10²¹ V/m² where it is small."]}, "run_times": {"this_property": ["r²SCAN single point with electric field gradients, 2 runs (17 atoms, spin-polarised): 27 s (10×10×10 k-mesh) and 30 s (8×8×8 k-mesh) on 16 vCPUs (AMD EPYC).", "r²SCAN single point (17 atoms, 8×8×8 k-mesh, spin-polarised): 23 s on 16 vCPUs (AMD EPYC).", "Together these used 21 vCPU-minutes."]}}